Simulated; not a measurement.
{"formula": "Pb5Ti5O14", "space_group": "P1", "property": "band gap under pressure", "method": {"name": "r²SCAN+U (U = 1.4 eV on Ti), from cells of slightly less and more volume with the shape and atoms relaxed, at 0 K", "program": "dft", "known_error": "In our tests of r²SCAN on nine mostly stiff crystals without moments, the gap's dE/d ln V was on average 1.0 eV from the measured one and its dE/dP 7 meV per GPa, though a soft crystal's error per GPa can be many times that."}, "notes": ["The slopes leave out spin–orbit coupling, which can change them.", "The remaining notes are on the crystal's structure and ground state.", "In our tests on oxides, the gap in r²SCAN with a U missed measured ones by 0.5 eV on average, and was about as often too wide as too narrow."], "caution": "Some of these results are doubtful; see the notes after them.", "structure": {"cell": {"a": 5.984, "b": 7.084, "c": 8.531, "alpha": 77.28, "beta": 72.55, "gamma": 82.97}, "sites": [["Pb", "1a", 0, 0, 0], ["Pb", "1a", 0.1809, 0.8261, 0.6362], ["Pb", "1a", 0.4118, 0.6263, 0.2192], ["Pb", "1a", 0.6119, 0.4287, 0.8151], ["Pb", "1a", 0.8041, 0.2217, 0.4086], ["Ti", "1a", 0.0508, 0.523, 0.0136], ["Ti", "1a", 0.227, 0.3495, 0.6018], ["Ti", "1a", 0.4349, 0.1352, 0.2091], ["Ti", "1a", 0.617, 0.9587, 0.7981], ["Ti", "1a", 0.8342, 0.7418, 0.4049], ["O", "1a", -0.0099, 0.2012, 0.6758], ["O", "1a", -0.0027, 0.682, 0.1818], ["O", "1a", 0.0919, 0.5851, 0.4852], ["O", "1a", 0.1906, 0.4904, 0.7849], ["O", "1a", 0.2019, 0.9861, 0.2852], ["O", "1a", 0.3009, 0.3759, 0.0864], ["O", "1a", 0.3985, 0.2872, 0.383], ["O", "1a", 0.42, 0.7749, 0.8882], ["O", "1a", 0.4811, 0.1855, 0.6855], ["O", "1a", 0.6007, 0.0796, 0.9834], ["O", "1a", 0.6085, 0.5835, 0.4812], ["O", "1a", 0.6922, 0.9775, 0.2859], ["O", "1a", 0.7958, 0.8845, 0.5874], ["O", "1a", 0.7959, 0.3962, 0.0804]], "relaxed_in": "r²SCAN+U (U = 1.4 eV on Ti)", "starting_structure": "a calculated one from the Alexandria database"}, "values": {"gap_slope_with_pressure_meV_per_GPa": null, "gap_slope_with_log_volume_eV": null, "least_direct_gap_slope_with_log_volume_eV": null, "hydrostatic_bulk_modulus_GPa": 24.8}, "ground_state": {"method": "r²SCAN+U", "program": "dft", "energy_above_hull_meV_per_atom": 108, "band_gap_eV": 0.91, "band_gap_with_spin_orbit_eV": 0.96, "magnetic_order": "none"}, "notes_on_the_results": {"notes": ["With 2% less and more volume (steps of 0.02 in ln V), and the shape and atoms relaxed, the pressure changes by +0.37 and −0.63 GPa, which is a bulk modulus of 24.8 GPa. Each 1% of volume changes a by 0.74%, b by 0.46% and c by −0.24%, and the angles too.", "The r²SCAN+U gap changes by −87 meV when squeezed and by +75 meV when stretched. Those make no single slope. The squeezed side alone gives a dE/d ln V of 4.33 eV and the stretched side 3.73, and neither counts as a result.", "The least direct gap is given no slope, since the cell folds the bands of a smaller one."]}, "run_times": {"this_property": ["r²SCAN+U relaxation in a fixed cell, 11 runs (24 atoms, 144 k-points): from 56 s (1 step) to 2.8 min (7 steps) on 16 vCPUs (AMD EPYC), summing to 24 min.", "r²SCAN+U single point with band energies, 3 runs (24 atoms, 144 k-points, bands at 77 k-points): 41 to 43 s each on 16 vCPUs (AMD EPYC), summing to 2.1 min.", "Together these used 7.0 vCPU-hours."]}}